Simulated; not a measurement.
{"step": "MoO2Br2* → MoOBr2* + O*", "covered_by": "CH3*, 8 in the cell, or 7.2 a nm²", "face": "Mo(321)", "about": "Part of a network of reactions for the thermal atomic layer deposition of Mo on itself. The slab was cut from the crystal at rev-vdW-DF2's lattice (a = 3.149 Å), and is 8.2 Å thick, with its lowest 45% of atoms held. It has narrow (110) terraces, between close-packed steps. In rev-vdW-DF2's tests of this slab with Cl, CO and an adatom, a finer k-mesh than the energies' moved an energy of adsorption by up to 0.02 eV (0.9%), a wider cell (where the site was the same) by 0.010 eV (0.5%), and more held layers by 0.007 eV (0.4%), where the percentages are of those energies' mean size.", "method": "Plane-wave PAW DFT in our DFT code. rev-vdW-DF2 made the structures and vibrations, from starts that learned potentials proposed, and r²SCAN+rVV10, optB88-vdW and RPBE are single points on those structures. optB88-vdW is close kin to rev-vdW-DF2, so their agreement shows little. RPBE has no dispersion, so it binds large fragments too weakly, to the slab and to each other. A star marks what is adsorbed. Energies are electronic, with no zero-point energy unless they say so. PET-MAD ran with D3 dispersion. The slab is Mo66, with its lowest 30 atoms held, in a cell of 1.11 nm² by 25 Å, with a dipole correction. Its k-mesh is 2×2 shifted for structures and 3×3 for energies, which are extrapolated from a Gaussian smearing of 0.2 eV. Each energy had a search for lower electronic states. rev-vdW-DF2's also tested for a magnet, and the other methods have spin only where it found one. In a bond or a structure the slab's atoms are marked (s) and the layer's (l), and z is from the slab's highest atom under the layer alone. Atoms count as bonded within 1.22 times the sum of their covalent radii plus 0.1 Å, and hollows of different stacking aren't told apart. Wavenumbers are with the slab held still, so by the reduced mass the stretch of a bond to one of its atoms is too low, by up to about half where that atom is much the lighter. The layer is held still too, so the stretch of a heavy atom's bond to one of its light atoms can be several times too low. The layer's copies are spectators, and whatever the equation names is added to them. Every structure has that same count, which stay whole on the slab but are arranged anew, and its energy is taken against the layer alone, as its own search arranged it, which needn't be the lowest way. What is added can squeeze the spectators into the rest of a small cell, which can cost more than on a wide face at this coverage. Only a metal atom that is added, bare or in a complex, may bond to spectators, and not if one of its ligands is their like. Any other bond to one counts as another species, and so as another step. Whether such a layer would form, or last at a process's temperature, isn't tested here. Each reactant and product is at its lowest found, in a cell of its own with the whole layer. But MoO2Br2* was sought by landing the free molecule, so a lower form may lie behind a barrier. A path may pass through such a form, and the values still count from the given one.", "the_layer_alone_in_rev-vdW-DF2": {"copies_by_their_bonds": {"C to 2 Mo": 6, "C to 3 Mo": 2}}, "search": "The learned potential PET-MAD began 18 scans and 40 guesses with the bonds half made, tried tops in 80 further arrangements of the spectators, and refined the lowest. DFT tried 2 of its lowest paths, and a lower one may exist. Moves between sites, of the spectators too, are taken to be faster than the step.", "known_errors": ["Against 15 barriers of small molecules on Ru, Rh, Ir and NiAl, derived from measurements (three are those of functionals that match molecular beams, one of them RPBE), the mean absolute error was 0.41 eV (46% of the mean size) in rev-vdW-DF2, 0.50 (55%) in r²SCAN+rVV10, 0.35 (39%) in optB88-vdW and 0.16 (18%) in RPBE. On average rev-vdW-DF2 put the 7 from the gas 0.56 eV (77%) too low, the 5 splittings on the surface 0.29 eV (31%) too low and the 3 recombinations 0.28 eV (22%) too high. In rev-vdW-DF2, 29 differences between them of over 0.2 eV (0.87 on average) were 58% off, and 86% had the right sign. So rev-vdW-DF2 missed our pass mark (0.2 eV and 25%, with differences under 50% off and 85% right in sign). RPBE met it. Trends between faces are barely tested. No measured case had a halogen, a precursor or a large ligand, or was on Mo or a silicide.", "In all 26 whole reactions that were checked against tabulated enthalpies (of metal halides, carbonyls and RuO₄), all four methods put the way from the gaseous precursor to the film too far uphill, by a mean 1.6 to 1.9 eV a molecule (47% to 57% of the mean size). Their spread doesn't show this error, and how it's shared among the steps is unknown.", "That check is of clean faces. Among spectators only two values were checked, water's binding among O on Ru and CO's barrier to burning among O on Rh (with 0.44 of a layer, against the measured 0.5), and the mean absolute error was 0.18 eV (20% of the mean size) in rev-vdW-DF2, 0.33 (37%) in r²SCAN+rVV10, 0.18 (21%) in optB88-vdW and 0.27 (30%) in RPBE. These are too few for a pass.", "A lower arrangement may exist. A fragment that is no step's reactant has seldom had such a start.", "Of 161 random states and tops on covered faces, a search twice as long from another seed found one lower by over 0.1 eV for 29 (18%), by 1.12 eV at most, and only a higher one for 25. It found one for 1 of the 2 that had none.", "In 14 random cases with no spin in the narrower cells, VASP's r²SCAN+rVV10 gave the saddles' heights over their two ends within 0.008 eV of this program's on average (1.0% of their mean size), and 0.04 eV at worst."], "outcome": "The top is a saddle that was converged on DFT's forces, with a negative curvature along its mode. DFT relaxations from its two sides gave the structures before and after it. Those could stop at 0.05 eV/Å, so either may be a shelf and no true minimum.", "top_above_the_reactants_eV": {"covered": {"rev-vdW-DF2": 0.9, "r²SCAN+rVV10": 0.94, "optB88-vdW": 0.98, "RPBE": 1.1, "range": "0.20 eV, 20% of their mean size (0.08 eV without RPBE)"}, "clean": {"rev-vdW-DF2": 0.21, "r²SCAN+rVV10": 0.19, "optB88-vdW": 0.22, "RPBE": 0.22}}, "top_above_the_free_molecule_eV": {"covered": {"rev-vdW-DF2": -2.73, "r²SCAN+rVV10": -3.26, "optB88-vdW": -2.52, "RPBE": 0.36, "range": "3.62 eV, 163% of their mean size (0.74 eV without RPBE)", "signs": "differ, but only by RPBE's"}, "clean": {"rev-vdW-DF2": -6.25, "r²SCAN+rVV10": -6.97, "optB88-vdW": -6.16, "RPBE": -4.19}}, "rise_of_the_top_from_the_clean_face_eV": {"rev-vdW-DF2": 3.52, "r²SCAN+rVV10": 3.7, "optB88-vdW": 3.64, "RPBE": 4.55, "range": "1.03 eV, 27% of their mean size (0.18 eV without RPBE)", "signs": "agree"}, "entrance": "PET-MAD pressed the molecule through the layer onto the slab and lifted it off in several ways, and DFT relaxed only the highest point of the lowest one or two, with the height of its centre held and springs that keep its bonds from stretching far, which can raise it. A point whose layer then moved by over 0.8 Å is passed over, so the easiest way in may be lower. It lay 4.8 Å from the slab, and at -0.43 eV against the free molecule in rev-vdW-DF2. So no clear barrier over the gas was seen, but the potential may hide one further in.", "rates": {"about": "By transition-state theory, at kT/h over the highest in free energy of the top and the two sides, with no tunnelling, diffusion or count of equivalent paths. Where two fragments meet, a constant is per site, and is to be multiplied by both coverages. The adsorbate's atoms vibrate harmonically on a rigid slab, with imaginary modes and those under 50 cm⁻¹ raised to that, which understates the entropy of what is loosely bound. They leave out the layer's own vibrations and the entropy of its arrangements. The products apart have no energy here, so no rise to them is counted.", "°C": [200, 300, 400], "forward": {"rev-vdW-DF2_zero_point_change_to_the_top_eV": -0.02, "rev-vdW-DF2_prefactor_over_the_top_at_300_°C_per_s": "3.5e+12", "log10_rate_constant_per_s": {"rev-vdW-DF2": [3.1, 4.8, 6.0], "r²SCAN+rVV10": [2.7, 4.5, 5.7], "optB88-vdW": [2.3, 4.1, 5.4], "RPBE": [1.0, 3.1, 4.5], "range": [2.1, 1.7, 1.5], "range_without_RPBE": [0.8, 0.7, 0.6]}}, "from_the_gas": {"about": "Of an ideal gas that is trapped at every collision, and then either leaves or takes this step, on 15 sites a nm². It assumes a free way to where the path begins, which may be a ready hole in the layer, so the real chance may be orders of magnitude lower.", "collisions_per_site_and_s_at_10_Pa": [4800.0, 4300.0, 4000.0], "log10_chance_per_collision_if_the_way_in_is_free": {"rev-vdW-DF2": [0.0, 0.0, 0.0], "r²SCAN+rVV10": [0.0, 0.0, 0.0], "optB88-vdW": [0.0, 0.0, 0.0], "RPBE": [-10.5, -9.7, -9.1], "range": [10.5, 9.7, 9.1], "range_without_RPBE": [0.0, 0.0, 0.0]}}}, "in_rev-vdW-DF2": {"apart": {"MoO2Br2*": "Mo to 5 Mo; Br to 2 Mo; O to 2 Mo; O to 3 Mo"}, "along_the_path": {"before": {"eV_against_the_top_on_the_structures_mesh": -0.04, "parting_Mo1–O5_Å": 2.12, "bonded": "Mo to 5 Mo; Br to 1 Mo; Br to 2 Mo; O to 3 Mo; O to 2 Mo"}, "top": {"eV_against_the_top_on_the_structures_mesh": 0.0, "parting_Mo1–O5_Å": 2.43, "bonded": "Mo to 6 Mo; Br to 1 Mo; Br to 2 Mo; O to 3 Mo; O to 2 Mo"}, "after": {"eV_against_the_top_on_the_structures_mesh": -0.19, "parting_Mo1–O5_Å": 3.28, "bonded": "Mo to 6 Mo; Br to 1 Mo; Br to 2 Mo; O to 3 Mo; O to 2 Mo"}}, "at_the_top": {"bonds_to_the_slab_Å": {"Mo1–Mo(s)": [2.55, 2.58, 2.69, 2.86, 3.34, 3.44], "Br2–Mo(s)": [2.83], "Br3–Mo(s)": [2.91, 2.93], "O4–Mo(s)": [2.04, 2.13, 2.15], "O5–Mo(s)": [1.99, 2.05]}, "own_bonds_Å": {"Mo1–Br2": 2.55, "Mo1–Br3": 2.71, "Mo1–O4": 2.03, "Mo1–O5": 2.43}, "bader_charge_e": -2.34, "bader_charges_e": {"Mo1": 0.82, "Br2": -0.5, "Br3": -0.5, "O4": -1.11, "O5": -1.04}, "work_function_eV": {"the_layer_alone": 3.82, "with_it": 4.26}, "wavenumbers_cm-1": "62i 65 84 94 110 120 141 175 209 246 319 366 463 526 556", "to_the_nearest_spectators_Å": ["Br2–H(l) 2.68", "O4–C(l) 2.76", "Mo1–H(l) 2.89"], "structure_Å": "Mo1 0.00 0.00 0.67; Br2 -1.78 0.52 2.43; Br3 1.37 1.90 2.02; O4 1.85 -0.55 0.05; O5 0.14 -2.35 1.27; Mo(s) 0.90 -1.32 -1.70; Mo(s) -1.15 0.56 -1.54; Mo(s) -0.19 3.08 -0.86; Mo(s) 1.83 1.30 -0.81; Mo(s) -3.29 -0.23 0.16; Mo(s) -1.30 -2.10 -0.07; Mo(s) 2.73 3.57 0.07; Mo(s) 3.80 -0.66 -0.86; Mo(s) 0.75 -3.83 -0.02; H(l) -3.32 -1.67 2.29; C(l) 3.80 -2.44 0.53; H(l) -1.08 2.67 0.93"}}, "doubts": ["Some of these results are doubtful; see the notes after them."], "notes_on_the_results": {"doubts": ["In rev-vdW-DF2 1 of 5 starts of MoO2Br2* on the clean face didn't stay as they were. The lowest of those became MoO2Br* + Br*, 0.12 eV below the given state, which may be short-lived.", "On PET-MAD 83 of 112 starts of MoO2Br2* on the clean face broke up, so it may split as it lands. Its state is only the lowest that stayed whole."]}, "run_times": ["a search for a fragment's layers with the learned potential PET-MAD (138 atoms): 4,027 s on 16 vCPUs (AMD EPYC).", "anneals by molecular dynamics, and relaxations with a learned potential, and not DFT (98 atoms): 57 s on one shared H100.", "relaxations with a learned potential, and not DFT (98 atoms): 3 s on one shared H100.", "rev-vdW-DF2 relaxation of a slab in our DFT code, 5 runs (98 atoms): 101 to 231 s each on 16 vCPUs (AMD EPYC, Intel Xeon).", "rev-vdW-DF2 single point on a slab in our DFT code, with a search for lower electronic states, 3 runs (98 to 103 atoms): 35 to 423 s each on 16 vCPUs (AMD EPYC).", "a search for a fragment's poses with the learned potential PET-MAD (71 atoms): 907 s on 16 vCPUs (Intel Xeon).", "a search for a step's saddles with the learned potential PET-MAD, 2 runs (71 to 103 atoms): 445 to 1,858 s each on 16 vCPUs (AMD EPYC, Intel Xeon).", "a search for a fragment's poses among spectators with the learned potential PET-MAD (103 atoms): 1,119 s on 16 vCPUs (AMD EPYC).", "rev-vdW-DF2 search for a saddle and its ends in our DFT code, with the learned potential PET-MAD choosing the steps (103 atoms): 1,964 s on 16 vCPUs (Intel Xeon).", "r²SCAN+rVV10 single point on a slab in our DFT code, with a search for lower electronic states, 2 runs (98 to 103 atoms): 172 to 221 s each on 16 vCPUs (AMD EPYC).", "optB88-vdW single point on a slab in our DFT code, with a search for lower electronic states, 2 runs (98 to 103 atoms): 98 to 237 s each on 16 vCPUs (AMD EPYC, Intel Xeon).", "RPBE single point on a slab in our DFT code, with a search for lower electronic states, 2 runs (98 to 103 atoms): 53 to 78 s each on 16 vCPUs (AMD EPYC).", "rev-vdW-DF2 force constants of an adsorbate by finite differences in our DFT code (103 atoms): 625 s on 16 vCPUs (Intel Xeon)."]}